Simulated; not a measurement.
{"film": "amorphous In–Ga–Zn oxide (In:Ga:Zn = 2:1:3)", "defect": "one N in place of an O", "series": "N atoms in place of O in amorphous In–Ga–Zn oxide (In:Ga:Zn = 2:1:3), from site to site", "method": "Plane-wave PAW DFT in our DFT code, at the one k-point (¼, ¼, ¼) and at the film's own fixed lattice. r²SCAN found the structures, with the middle of a smooth cutoff at 330 eV in the searches and then at 540 eV. HSE06, DD-PBE0 and HISS are single points at those structures, at 510 eV. DD-PBE0 has 1/ε∞ = 0.26 of exact exchange, by the film's calculated ε∞, and HISS is a double range-separated hybrid. An even number of electrons was relaxed without spin, and then tested for a lower magnetic state in r²SCAN, but not in the hybrids. \"HSE06, relaxed\" is no single point, but has each structure converged again in HSE06. At each charge DFT relaxed starting structures about the site. Where a first round of those gave a form of the wanted sort, with an even number of electrons, a learned potential proposed more. The lowest form of that sort was taken, which needn't be the lowest in the cell. Where hops were searched, it then settled, step by step, into any lower minimum that it reaches with its charge kept, either over less than 0.2 eV or, if that minimum is no hop away, by a way no higher than its lowest hop. The film wasn't annealed about it. At −1 it's the ion N³⁻ at the chosen O's site, or within 2.5 Å of it. At 0 that N has one hole, and at +1 it's bonded to a neighbouring O, wherever the two then lie. A lone N with two holes, or one that is bonded to several O, wasn't searched. A single hole counts as trapped if two atoms have at least 0.45 of its spin in r²SCAN, by Hirshfeld's moments. r²SCAN tends to spread a hole, and to distort the film too little about it. It may find none where a hybrid would, and the hybrids' single points may bind one too weakly. That, or a missed form, would make the correlation energy U too low. A formation energy has the Fermi level at the same method's conduction edge, counts N from ½N₂ and O from ½O₂ at rest, and has Kumagai and Oba's correction for a charge's images. A level (q/q′) is the Fermi level at which those charges' lowest forms tie. Unless they say otherwise, levels are counted from the same method's conduction edge in the perfect cell, with its atoms at rest, so a positive one is in the band. The valence edge is that cell's highest filled level, and a level under it means that the holes would rather be in the band. Two charges' forms may lie at different places, and what is calculated from both then includes the energy of that move. The edges are from a 2×2×2 mesh through Γ. Electrons that spread over more than a quarter of the atoms are the band's, and give no value. Atoms' charges and spins, lengths and harmonic wavenumbers are r²SCAN's, the last with all but the defect's own atoms held. A free energy adds the ideal gases, those atoms' modes and an O₂'s spin states, less the chosen O's three modes for each O of the film that those atoms include or replace, and no other change in the film's vibrations or edges. To see whether the glass itself had relaxed, each of r²SCAN's forms was undone and relaxed, which can miss a gain. A form one hop away wasn't, and may include one. It's the end of a hop that was recorded, and others may end lower. In, Ga and Zn count as bonded to O, F or N within 2.65, 2.35 and 2.5 Å, and to Cl within 0.35 more. Two anions are bonded within 2.1 Å, or 2.3 with Cl. A metal's count of O leaves out an added O₂. Its bond to O is broken or made if it passes that length by 0.15 Å on both sides. Coordinates are in Å from the middle of the defect's anions, or from the O that has most of a lone hole, as are a form's distances to the chosen site and to other forms. The film's change leaves out any atom that is added or taken out, with its bonds.", "film's_making": "The film is modelled by 7 cubic, periodic and stoichiometric cells of 162 atoms, with no surface and no hydrogen of their own. A learned potential cooled each from a melt, at 10 K/ps from 1,900 to 700 K, at no pressure. 3 more of this film's cells were dropped for beginning to crystallise. r²SCAN relaxed the cells to zero pressure, though a cube keeps a shear stress of about 1 GPa, and aged them: it put a vacancy (neutral, and +2) or a proton at each O, or a hydride beside each metal atom, relaxed, undid that and relaxed again, and kept any form that was over 0.04 eV lower with no O–O or metal–metal bond. A wider search can still find lower ones. A sputtered or ALD film isn't made so, and its structure may differ.", "known_errors": "At 30 sites of ten such defects in three compositions, r²SCAN's search was repeated with up to twice the starts and other random shakes. Of their 55 forms, 51 kept their energy within 0.05 eV. The other four differed by 0.3 to 0.5 eV (20 to 35% of r²SCAN's mean gap), two each way, so a search can miss a lower form. In cells four times as large, relaxed again in r²SCAN at the lower cutoff and with no new search, 55 formation energies moved by 0.13 eV, and 39 levels by 0.12 (root mean squares; both about 9% of that gap). Those of charged added O, of two holes and of two trapped electrons moved by up to 0.5. At the same structures, 16 r²SCAN levels differed in VASP by 0.04 eV, and 47 formation energies by 0.08 (root mean squares; 3 and 6% of that gap). From each method's conduction edge, 27 two-electron levels of added O, and of N, F or Cl in an O's place, lay on average 0.60 eV higher in r²SCAN than in the RPA with G₀W₀'s edge, and 0.42 higher in HSE06 (20 and 14% of G₀W₀'s gap). DD-PBE0's and HISS's differed from the RPA's by 2 and 4% of it (root mean squares).", "lab_check": "No energy or level of this defect in an amorphous film was compared with a measurement, so those and their trends with composition are unchecked. In crystals, the enthalpies of making Zn₃N₂, GaN and InN from their metals' oxides and N₂, with O₂ given off, were compared with measured ones, at 298 K and with r²SCAN's harmonic modes. HSE06's were 8% too low (0.39 eV for each N; a root mean square), which misses our bar of 0.2 eV, DD-PBE0's 8%, r²SCAN's 6% and HISS's 3%. HSE06's changes between metals were off by 22% of the measured changes, within our bar of 50%. In crystalline ZnO, the (0/−1) level's depth under the conduction edge was compared with a measured optical threshold. HSE06's was 45% too shallow (0.95 eV), which misses our bar of 0.3 eV, r²SCAN's 72%, DD-PBE0's 30% and HISS's 27%, though a threshold can overstate a level's depth. There HSE06 puts most of the neutral form's hole on N, as is observed. The level's change between oxides is unchecked. HSE06's gap of amorphous InGaZnO₄ is 21% under measured ones, and DD-PBE0's and HISS's are 8 to 9% over.", "cell": {"atoms": "In24 Ga12 Zn36 O90", "side_Å": 12.69, "film's_density_g/cm³": 6.06}, "site": "cell 3, site 135 (In4), an O that was chosen at random, apart from its cell's others, though its defect then led to a lower form of the cell", "that_O_in_the_perfect_film": {"its_metals_(and_how_many_O_each_has)": "In at 2.19 Å (6 O), In at 2.22 Å (6 O), In at 2.23 Å (5 O), In at 2.25 Å (6 O)", "Bader_charge_e": -1.3, "electron's_potential_energy_over_the_mean_at_O_eV": 0.18, "atoms_within_3.5_Å_of_it_xyz": "O 0.00 0.00 0.00; In 1.73 0.97 0.93; In 0.10 -0.18 -2.21; In -1.31 1.80 0.12; In -1.34 -1.29 1.27; O -2.71 0.01 0.06; O 2.51 -0.99 0.86; O -0.96 1.87 -1.90; O 0.19 2.49 1.43; Zn 1.93 -2.18 -0.51; O 0.52 -2.27 -1.89; O 1.96 2.46 -0.68; O -1.72 0.09 2.84; O 2.47 -0.40 -2.26; O 1.27 0.61 3.10; Zn -0.43 1.57 3.02; O 0.08 -2.39 2.46"}, "cell's_gap_eV": {"r²SCAN": 1.29, "HSE06": 2.4, "DD-PBE0": 3.2, "HISS": 3.32, "HSE06, relaxed": 2.46}, "calculated_static_permittivity_in_the_correction": 14.4, "charges": [{"charge": "+1", "starting_structures": "42", "it_is": "N bonded to an O", "bonds": ["O–N at 1.602 Å"], "its_anions": [{"atom": "O", "its_metals_(and_how_many_O_each_has)": "Zn at 1.96 Å (4 O), Zn at 2.06 Å (4 O), In at 2.41 Å (5 O)", "Bader_charge_e": -0.93}, {"atom": "N", "its_metals_(and_how_many_O_each_has)": "In at 2.16 Å (5 O), In at 2.28 Å (5 O), In at 2.36 Å (4 O)", "Bader_charge_e": -0.91}], "from_the_chosen_site_Å": 1.61, "film's_change": {"furthest_move": "Zn by 1.01 Å", "move_over_0.5_Å": "1 Zn and 1 In", "bonds_broken": "1 Zn–O", "bonds_made": "1 In–O and 2 Zn–O"}, "atoms_within_3.5_Å_xyz": "O -0.80 -0.07 -0.04; N 0.80 0.07 0.04; In 0.43 -1.48 1.49; Zn -1.53 -0.20 -1.85; Zn -1.64 0.82 1.62; In 0.48 2.40 0.10; In 1.54 -0.17 -2.11; O 0.60 2.00 -1.91; O -0.17 0.06 2.89; O -1.12 2.60 1.34; O -0.19 -0.70 -3.19; O 0.15 -3.35 0.42", "its_own_atoms'_wavenumbers_cm⁻¹": [673, 568, 470, 385, 231, 182], "highest_filled_Kohn–Sham_level,_where_it's_over_the_valence_edge_and_lies_at_the_defect,_from_the_conduction_edge_eV": {"r²SCAN": -1.05, "HSE06": -2.04, "DD-PBE0": -2.83, "HISS": -2.94, "HSE06, relaxed": -1.93}, "formation_energy_eV": {"r²SCAN": 5.44, "HSE06": 5.54, "DD-PBE0": 5.9, "HISS": 6.2, "HSE06, relaxed": 5.56}, "of_which_the_images'_correction_in_r²SCAN_eV": 0.11, "to_add_for_a_free_energy_eV": {"against": "1 bar of N₂ and 0.2 bar of O₂", "100 °C": -0.09}}, {"charge": "0", "starting_structures": "8, of which 1 shared their charge with a band, or had no bond to hold it", "its_anions": [{"atom": "N", "its_metals_(and_how_many_O_each_has)": "In at 2.17 Å (5 O), In at 2.19 Å (5 O), In at 2.19 Å (5 O)", "Bader_charge_e": -1.15, "spin": 0.77}], "atoms_with_at_least_0.1_of_the_hole's_spin": [{"atom": "N", "its_metals_(and_how_many_O_each_has)": "In at 2.17 Å (5 O), In at 2.19 Å (5 O), In at 2.19 Å (5 O)", "Bader_charge_e": -1.15, "spin": 0.77, "is_the_defect's_own_atom": true}], "from_the_chosen_site_Å": 0.27, "film's_change": {"furthest_move": "Zn by 0.90 Å", "move_over_0.5_Å": "1 Zn and 1 In", "bonds_broken": "1 Zn–O", "bonds_made": "1 In–O and 1 Zn–O"}, "atoms_within_3.5_Å_xyz": "N 0.00 0.00 0.00; In -0.07 -0.07 -2.16; In 1.56 1.20 0.96; In -1.42 -1.08 1.28; O 2.37 -0.79 0.94; O -2.64 0.39 0.13; Zn 1.81 -1.95 -0.49; O 0.41 -2.20 -1.93; In -1.55 2.59 0.07; O -1.13 2.10 -1.86; O 0.02 2.70 1.44; O 2.37 -0.27 -2.20; O 1.83 2.74 -0.65; O 1.06 0.83 3.16; O -0.14 -2.23 2.61; O -1.66 -3.04 0.33; O -1.97 0.35 2.86", "formation_energy_eV": {"r²SCAN": 4.71, "HSE06": 4.79, "DD-PBE0": 4.8, "HISS": 4.94}}, {"charge": "−1", "starting_structures": "25", "it_is": "a nitride ion", "its_anions": [{"atom": "N", "its_metals_(and_how_many_O_each_has)": "In at 2.12 Å (4 O), In at 2.16 Å (5 O), In at 2.16 Å (5 O), In at 2.22 Å (4 O)", "Bader_charge_e": -1.52}], "from_the_chosen_site_Å": 0.26, "film's_change": {"furthest_move": "Zn by 0.94 Å", "move_over_0.5_Å": "1 Zn and 1 O", "bonds_broken": "1 In–O and 1 Zn–O", "bonds_made": "1 In–O and 2 Zn–O"}, "atoms_within_3.5_Å_xyz": "N 0.00 0.00 0.00; In -1.03 -1.46 1.13; In 0.14 -0.40 -2.12; In 1.80 0.75 0.93; In -0.95 2.00 0.07; O -0.92 1.76 -1.98; O 0.45 2.44 1.59; O 2.64 -1.22 0.85; O -2.98 -0.60 0.24; O 2.06 2.30 -0.72; O 0.60 -2.53 -1.84; Zn -0.40 1.29 2.93; Zn 2.05 -2.44 -0.50; O -1.70 -0.23 2.83; O 1.30 0.33 3.12; O 2.57 -0.66 -2.26", "its_own_atoms'_wavenumbers_cm⁻¹": [589, 552, 457], "highest_filled_Kohn–Sham_level,_where_it's_over_the_valence_edge_and_lies_at_the_defect,_from_the_conduction_edge_eV": {"r²SCAN": -0.9, "HSE06": -1.8, "DD-PBE0": -2.58, "HISS": -2.59, "HSE06, relaxed": -1.87}, "formation_energy_eV": {"r²SCAN": 4.32, "HSE06": 4.03, "DD-PBE0": 3.71, "HISS": 3.88, "HSE06, relaxed": 3.98}, "of_which_the_images'_correction_in_r²SCAN_eV": 0.1, "to_add_for_a_free_energy_eV": {"against": "1 bar of N₂ and 0.2 bar of O₂", "100 °C": -0.05}}], "between_the_charges'_forms_in_r²SCAN_Å": {"+1 and 0": 1.8, "+1 and −1": 1.5, "0 and −1": 0.5}, "levels_from_the_conduction_edge_eV": {"(+1/−1)": {"r²SCAN": -0.56, "HSE06": -0.75, "DD-PBE0": -1.1, "HISS": -1.16, "HSE06, relaxed": -0.79}, "(+1/0)": {"r²SCAN": -0.72, "HSE06": -0.75, "DD-PBE0": -1.11, "HISS": -1.26}, "(0/−1)": {"r²SCAN": -0.39, "HSE06": -0.75, "DD-PBE0": -1.09, "HISS": -1.06}}, "those_levels_over_the_valence_edge_eV": {"(+1/−1)": {"r²SCAN": 0.73, "HSE06": 1.65, "DD-PBE0": 2.1, "HISS": 2.15, "HSE06, relaxed": 1.67}, "(+1/0)": {"r²SCAN": 0.56, "HSE06": 1.65, "DD-PBE0": 2.09, "HISS": 2.05}, "(0/−1)": {"r²SCAN": 0.89, "HSE06": 1.65, "DD-PBE0": 2.11, "HISS": 2.25}}, "correlation_energy_U,_the_second_electron's_level_less_the_first's_eV": {"r²SCAN": 0.33, "HSE06": 0.0, "DD-PBE0": 0.02, "HISS": 0.2}, "stablest_of_these_charges_at_the_conduction_edge,_before_any_hop": {"r²SCAN": "−1", "HSE06": "−1", "DD-PBE0": "−1", "HISS": "−1", "HSE06, relaxed": "−1"}, "those_methods_agree_on_it": true, "notes": ["Adding this defect and undoing it lowered the cell by 0.07 eV in r²SCAN, so the search began again from the lower cell, in which the chosen O may have moved, and all values are counted from that.", "At charge 0, relaxing in HSE06 led to another structure, with a move of 0.7 Å, so that has no value.", "At charge 0, the film doesn't go back once the defect is undone, but in r²SCAN stays 0.06 eV over where it began."], "note_on_the_runs": "A run of rough relaxations has up to four, with the time of all and the steps of the longest.", "run_times": ["rough r²SCAN relaxations of a search, in our DFT code, 86 runs (162 atoms): 70 to 2,065 s each on 4 vCPUs (AMD EPYC, Intel Xeon).", "relaxations with a learned potential, and not DFT, 4 runs (162 atoms): 7 to 12 s each on one shared H100.", "r²SCAN relaxation and single point, in our DFT code, 7 runs (162 atoms): 138 to 871 s each on 8 vCPUs (AMD EPYC, AMD EPYC 9755, Intel Xeon).", "single points in HSE06, DD-PBE0, HISS, with the search for lower states, in our DFT code, 4 runs (162 atoms): 37 to 82 s each on one H100.", "HSE06 relaxation and single point, in our DFT code, 4 runs (162 atoms): 23 to 48 s each on one H100.", "r²SCAN force constants by finite differences, in our DFT code, 3 runs (162 atoms): 238 to 748 s each on 8 vCPUs (Intel Xeon).", "the molecule N₂ in each method, with its modes, in our DFT code (2 atoms): 130 s on 8 vCPUs (AMD EPYC).", "the molecule O₂ in each method, in our DFT code (2 atoms): 46 s on one H200.", "single points in r²SCAN, HSE06, DD-PBE0, HISS, with the search for lower states, in our DFT code (162 atoms): 106 s on one H100.", "single points in HSE06, with the search for lower states, in our DFT code (162 atoms): 34 s on one H100."]}